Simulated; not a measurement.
{"formula": "HfTiO4", "space_group": "P1", "property": "elastic stiffness", "method": {"name": "r²SCAN, from the stresses under strains of about 1% with the atoms relaxed, at 0 K", "program": "dft", "known_error": "In our tests of r²SCAN on semiconductors and insulators without moments, the bulk modulus was typically 6% from the measured one (167 crystals), and the shear modulus 4%, mostly too high (57)."}, "notes": ["The constants are the independent ones, in Voigt's notation, with x along a and y in the plane of a and b.", "The first three moduli are a polycrystal's, as Hill's means of Reuss's and Voigt's bounds, and they give the sound speeds and the Debye temperature. The hydrostatic bulk modulus is a single crystal's, in the limit of zero pressure. The minimum conductivity is Cahill's estimate of what vibrations alone would carry in the same solid fully disordered, at high temperature, and isn't the crystal's.", "An elastically stable crystal can still have unstable vibrations.", "The values leave out spin–orbit coupling.", "The remaining notes are on the crystal's structure and ground state.", "In a wide-gap oxide of Ti, V, Nb, Ta, Mo or W, the gap in r²SCAN is typically 0 to 15% below the measured edge of absorption, by our tests."], "structure": {"cell": {"a": 4.753, "b": 5.609, "c": 10.083, "alpha": 90.34, "beta": 91.18, "gamma": 90.11}, "sites": [["Hf", "1a", 0, 0, 0], ["Hf", "1a", 0.004, 0.0089, 0.4955], ["Hf", "1a", 0.0099, 0.3785, 0.7545], ["Hf", "1a", 0.5113, 0.5134, 0.4921], ["Ti", "1a", 0.0044, 0.3795, 0.2435], ["Ti", "1a", 0.5012, 0.8626, 0.7501], ["Ti", "1a", 0.5002, 0.8772, 0.2459], ["Ti", "1a", 0.5044, 0.515, 1.0023], ["O", "1a", 0.2124, 0.3056, 0.4047], ["O", "1a", 0.2282, 0.075, 0.1707], ["O", "1a", 0.2414, 0.2994, 0.9241], ["O", "1a", 0.2514, 0.0775, 0.6676], ["O", "1a", 0.2629, 0.5744, 0.1598], ["O", "1a", 0.2825, 0.5877, 0.659], ["O", "1a", 0.2755, 0.7895, 0.9046], ["O", "1a", 0.297, 0.8061, 0.4044], ["O", "1a", 0.7012, 0.8023, 0.0878], ["O", "1a", 0.7207, 0.5807, 0.8464], ["O", "1a", 0.7338, 0.7962, 0.5942], ["O", "1a", 0.7528, 0.5846, 0.327], ["O", "1a", 0.7567, 0.082, 0.3271], ["O", "1a", 0.77, 0.0725, 0.8292], ["O", "1a", 0.7727, 0.3116, 0.0832], ["O", "1a", 0.7896, 0.2965, 0.5833]], "relaxed_in": "r²SCAN", "starting_structure": "a calculated one from the Materials Project"}, "values": {"bulk_modulus_GPa": 188, "shear_modulus_GPa": 76.4, "young_modulus_GPa": 202, "poisson_ratio": 0.32, "elastically_stable": true, "elastic_constants_GPa": {"C11": 333, "C12": 167, "C13": 176, "C22": 245, "C23": 89.1, "C33": 336, "C44": 60.4, "C55": 110, "C66": 76.7, "C14": 0.9, "C15": -7.7, "C16": 3.4, "C24": -9.2, "C25": -33.5, "C26": 3.0, "C34": -5.0, "C35": -8.8, "C36": 1.0, "C45": -1.0, "C46": -14.2, "C56": -1.5}, "density_g_per_cm3": 7.18, "hydrostatic_bulk_modulus_GPa": 178, "bulk_modulus_bounds_GPa": [178, 198], "shear_modulus_bounds_GPa": [71.3, 81.5], "universal_anisotropy_index": 0.83, "bulk_over_shear_modulus": 2.46, "young_moduli_along_x_y_z_GPa": [172, 152, 241], "linear_compressibilities_along_x_y_z_per_TPa": [0.31, 3.34, 1.97], "longitudinal_sound_speed_km_per_s": 6.35, "transverse_sound_speed_km_per_s": 3.26, "mean_sound_speed_km_per_s": 3.65, "debye_temperature_K": 486, "minimum_lattice_thermal_conductivity_W_per_m_K": 1.4}, "measured": ["Measured on HfTiO4 (columbite-type (alpha-PbO2), disordered cations, Pbcn): bulk modulus 147 GPa (ceramic, 300 K, high-pressure x-ray diffraction).", "Measured on HfTiO4 (Pbcn): density 7.21 g/cm³."], "ground_state": {"method": "r²SCAN", "program": "dft", "energy_above_hull_meV_per_atom": 29, "magnetic_order": "none"}, "run_times": {"this_property": ["r²SCAN relaxation in a fixed cell for the elastic constants, 13 runs (24 atoms, 72 k-points): from 40 s (3 steps) to 80 s (8 steps) on 16 vCPUs (AMD EPYC), summing to 14 min."]}}